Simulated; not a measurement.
{"formula": "V5Se4S4", "space_group": "C2/m", "property": "effective masses", "method": {"name": "r²SCAN without spin–orbit coupling or phonons, as the bare bands' conductivity masses, averaged over each edge's carriers at 300 K", "program": "The DFT code and BoltzTraP2 26.3.1"}, "notes": ["A carrier's mass is the harmonic mean over directions.", "The distance to the next band is the least at one k-point, among the states within 0.1 eV of the edge.", "A density-of-states mass is that of one band with both spins which would hold as many carriers.", "The moments are held in their order, which a real crystal may have lost at 300 K. Another order, even of nearly the same energy, can halve or double a heavy mass.", "Coordinates of k are in the reciprocal axes of the conventional cell.", "The remaining notes are on the crystal's structure and ground state.", "r²SCAN can choose the wrong magnetic order, or give one to a crystal that really has none."], "caution": "Some of these results are doubtful; see the notes after them.", "structure": {"cell": {"a": 11.494, "b": 7.071, "c": 8.253, "beta": 133.52}, "sites": [["V", "2a", 0, 0, 0], ["V", "4h", 0, 0.2145, 0.5], ["V", "4i", 0.2441, 0, 0.9592], ["Se", "4i", 0.2235, 0, 0.6484], ["Se", "4i", 0.3058, 0, 0.3269], ["S", "8j", 0.0528, 0.2401, 0.8405]], "relaxed_in": "r²SCAN", "starting_structure": "a calculated one, made by putting other elements into a structure from the Materials Project or the Crystallography Open Database and relaxing it with the learned potential PET-OMat"}, "values": {"electron_mass_mₑ": 5.6, "electron_masses_by_direction_mₑ": {"along b": 4.1, "at 2° from the normal to the ab plane": 5.0, "at 2° from a": 11}, "electron_density_of_states_mass_mₑ": 6.7, "effective_density_of_conduction_states_at_300_K_per_cm3": 4.3e+20, "conduction_bottom_at": "near k = (1, 0.2, −0.5)", "distance_to_the_next_conduction_band_of_its_spin_eV": 0.0, "distance_to_the_conduction_bottom_of_the_other_spin_eV": 0.19, "hole_mass_mₑ": 2.0, "hole_masses_by_direction_mₑ": {"at 16° from the normal to the ab plane": 0.92, "at 16° from a": 3.9, "along b": 5.3}, "hole_density_of_states_mass_mₑ": 3.5, "effective_density_of_valence_states_at_300_K_per_cm3": 1.6e+20, "valence_top_at": "zone-boundary point k = (1, 0, −0.5)", "distance_to_the_next_valence_band_of_its_spin_eV": 0.14, "distance_to_the_valence_top_of_the_other_spin_eV": 0.24}, "ground_state": {"method": "r²SCAN", "program": "dft", "energy_above_hull_meV_per_atom": 8, "magnetic_order": "ferromagnetic"}, "notes_on_the_results": {"notes": ["The valence band comes within 0.02 eV of its top at a point near k = (1, 0.2, −0.5) too.", "HSE06 puts the conduction bottom at zone-boundary point k = (1, 0, −0.5), so the electrons' masses may differ from these.", "HSE06 puts the valence top at Γ, so the holes' masses may differ from these.", "The gap of these bands, 0.23 eV, is well under HSE06's, 0.64, but HSE06 can overstate the gaps of such compounds, so either may be the nearer.", "The real crystal may be a metal, without these band edges.", "The remaining notes are on the crystal's structure and ground state.", "Calculated moments can open a gap as narrow as this crystal's in one that is really a metal, as r²SCAN's do in TaSe₂, though a real gap may also be wider."], "on_the_method": {"known_error": "We have no test on magnets or on bands as narrow as its electrons', whose masses depend strongly on the functional, and whose real carriers often hop as small polarons."}}, "run_times": {"this_property": ["r²SCAN single point with band energies, 7 runs (13 atoms, 180 k-points, spin-polarised): from 15 s (bands at 1 k-point) to 56 s (bands at 320 k-points) on 16 vCPUs (AMD EPYC), summing to 4.0 min.", "BoltzTraP2, band interpolation and Boltzmann transport (13 atoms, 12 bands, 609 irreducible k-points): 32 s on 4 vCPUs (Intel Xeon).", "Together these used 66 vCPU-minutes."]}}